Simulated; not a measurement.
{"formula": "MnVCl6", "space_group": "P1", "property": "band gap", "method": {"name": "HSE06, without phonons or spin–orbit coupling", "program": "dft", "known_error": "In our tests on 44 magnetic insulators of 3d metals, HSE06 missed the measured gap, mostly an edge of absorption, by 0.7 eV on average, and was usually too wide."}, "notes": ["The least direct gap is taken within one spin.", "HSE06's band edges were sought on its k-mesh, at points where the ground state's bands lie at or near their edges, and where its own levels pointed to a narrower gap. So a place that symmetry doesn't fix is usually taken from those bands, and is only rough.", "HSE06 can hold up moments and open a false gap in a compound that is really a metal, as many with one d electron or a mixed valence are.", "Coordinates of k are in the reciprocal axes of the conventional cell.", "The remaining notes are on the crystal's structure and ground state.", "r²SCAN+U+rVV10 can choose the wrong magnetic order, or give one to a crystal that really has none."], "structure": {"cell": {"a": 6.037, "b": 6.03, "c": 6.094, "alpha": 79.33, "beta": 71.84, "gamma": 61.99}, "sites": [["Mn", "1a", 0, 0, 0], ["V", "1a", 0.6577, 0.6572, 1.0011], ["Cl", "1a", 0.0487, 0.3389, 0.7745], ["Cl", "1a", 0.2632, 0.9735, 0.224], ["Cl", "1a", 0.4293, 0.6837, 0.7522], ["Cl", "1a", 0.5992, 0.3436, 0.2512], ["Cl", "1a", 0.7639, 0.9852, 0.7697], ["Cl", "1a", 0.9091, 0.6844, 0.2306]], "relaxed_in": "r²SCAN+U+rVV10 (U = 1.7 eV on Mn and 1 eV on V)", "starting_structure": "a guess, made by putting other elements into another crystal's structure, and relaxing or resizing it with learned potentials"}, "values": {"band_gap_eV": 1.52, "gap_type": "indirect, but nearly direct", "valence_top_at": "near k = (0.24, 0.24, 0.49)", "conduction_bottom_at": "near k = (0.22, 0.33, 0.37)", "least_direct_gap_eV": 1.53, "least_direct_gap_at": "near k = (0.23, 0.33, 0.4)", "sizes_of_the_largest_moments_within_atomic_spheres_μB": {"Mn": 3.8, "V": 1.71}}, "ground_state": {"method": "r²SCAN+U+rVV10", "program": "dft", "energy_above_hull_meV_per_atom": 0, "band_gap_eV": 0.46, "magnetic_order": "ferromagnetic"}, "notes_on_the_results": {"notes": ["At their nearest, the two edges' k-points lie 0.18 Å⁻¹ apart.", "Both edges belong to the majority spin."]}, "run_times": {"this_property": ["HSE06 single point with band energies (8 atoms, 48 k-points, bands at 8 k-points, spin-polarised): 44 s on 16 vCPUs (Intel Xeon)."]}}